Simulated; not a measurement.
{"formula": "Pb2MnTeO6", "space_group": "Fm-3m", "property": "relaxed structure and formation energy", "method": {"name": "r²SCAN+U (U = 1.7 eV on Mn)", "program": "dft", "known_error": "On oxides and halides with a U in our tests, it missed measured formation enthalpies by 0.03 eV per atom and volumes by 1% on average. Its competing phases and elements may have used any of our builds. Put on one zero, their energies agreed within 0.13 meV per atom in nine of ten, but about one magnetic run in fifty ended in another state."}, "notes": ["The values with spin–orbit coupling rest on a further run, with no atom moved and the spins started along c. All the others leave it out. In our tests on four compounds of Pb, formation energies lay 0.12 eV per atom below measured enthalpies on average without the coupling, and 0.03 below with it.", "The hull is built from a list of measured and predicted phases of these elements, in the same method. Most of those were relaxed by a learned potential and then loosely by DFT, which in a few left the potential's cell as it was.", "The energies of the metals with a U, and of O₂, F₂ and Cl₂, each have a shift that is fitted to measured formation enthalpies.", "The formation energy is relative to fcc Pb, Mn's fitted energy, trigonal Te and O₂'s fitted energy.", "Our list of phases has no other structure of this formula, so none was compared.", "The relaxed crystal is itself among the listed phases, one from the Materials Project.", "Its gap is called direct or indirect in the zone of the magnetic cell, which is twice as large as the crystal's primitive cell and folds its bands.", "In our tests on oxides, the gap in r²SCAN with a U missed measured ones by 0.5 eV on average, and was about as often too wide as too narrow.", "With spin–orbit coupling a gap in r²SCAN+U is usually too narrow, so it needn't be nearer the real one than the gap without.", "r²SCAN+U can choose the wrong magnetic order, or give one to a crystal that really has none."], "caution": "Some of these results are doubtful; see the notes after them.", "structure": {"cell": {"a": 8.099}, "sites": [["Pb", "8c", 0.25, 0.25, 0.25], ["Mn", "4a", 0, 0, 0], ["Te", "4b", 0.5, 0.5, 0.5], ["O", "24e", 0.262, 0, 0]], "relaxed_in": "r²SCAN+U (U = 1.7 eV on Mn)", "before_relaxation": {"source": "a calculated one from the Open Quantum Materials Database", "space_group": "Fm-3m", "cell": {"a": 8.103}, "sites": [["Pb", "8c", 0.25, 0.25, 0.25], ["Mn", "4a", 0, 0, 0], ["Te", "4b", 0.5, 0.5, 0.5], ["O", "24e", 0.2608, 0, 0]]}}, "values": {"formation_energy_eV_per_atom": -1.482, "energy_above_hull_meV_per_atom": 27, "band_gap_eV": 1.64, "gap_is_direct": true, "least_direct_gap_eV": 1.64, "density_g_per_cm3": 8.66, "volume_Å3_per_atom": 13.28, "magnetic_order": "antiferromagnetic", "kind_of_order_is_decided_in_this_method": true, "net_moment_μB_per_formula_unit": 0.0, "formation_energy_with_spin_orbit_eV_per_atom": -1.404, "band_gap_with_spin_orbit_eV": 1.42, "dimensions_of_bonding": 3, "is_polar": false, "nearest_neighbours_Å": {"Te–O": 1.93, "Mn–O": 2.12, "Pb–O": 2.87}, "neighbours": {"Pb": "12 O at 2.87 Å [PbO₁₂ cuboctahedron]", "Mn": "6 O at 2.12 Å [MnO₆ octahedron]", "Te": "6 O at 1.93 Å [TeO₆ octahedron]", "O": "1 Te at 1.93 Å, 1 Mn at 2.12 Å (Te–O–Mn 180°) and 4 Pb at 2.87 Å"}, "shortest_distances_of_other_pairs_Å": {"Pb–Mn": 3.51}, "lowest_mixture_of_other_formulas": [{"formula": "Pb2TeO5", "space_group": "C2/c", "share_of_atoms": 0.444, "formation_energy_eV_per_atom": -1.348, "structure_is_from": "the Materials Project"}, {"formula": "Mn3O4", "space_group": "I4_1/amd", "share_of_atoms": 0.233, "formation_energy_eV_per_atom": -2.061}, {"formula": "PbTeO3", "space_group": "P4_1", "share_of_atoms": 0.167, "formation_energy_eV_per_atom": -1.306, "structure_is_from": "the Materials Project"}, {"formula": "Pb5TeO8", "space_group": "P2_1/c", "share_of_atoms": 0.156, "formation_energy_eV_per_atom": -1.354, "structure_is_from": "the Materials Project"}], "energy_above_that_mixture_meV_per_atom": 27}, "measured": ["Measured: density 8.643 g/cm³ (cubic, single crystal, X-ray density)."], "notes_on_the_results": {"notes": ["A learned potential took the relaxation's first steps, and DFT finished it. Its relaxation looked for no distortion of lower symmetry, except any that an order of spins or orbitals brings. A separate calculation of its harmonic phonons, in the same method, gave an imaginary mode. That may mean that the crystal would distort at 0 K, but in a metal or a magnet it can also be only an error of that calculation. These values are for the structure as given.", "Through its 12 O, Pb shares faces with 6 Pb, 4 Mn and 4 Te, and corners with 12 Pb. Through its 6 O, Mn shares faces with 8 Pb, and corners with 6 Te. Through its 6 O, Te shares faces with 8 Pb, and corners with 6 Mn.", "Occupations of the d shells' natural orbitals, out of 1 for each spin, with U = 1.7 eV on Mn: Mn, majority 1.00 × 3, 0.97, 0.96 and minority 0.09 × 2, 0.04 × 3."]}, "run_times": {"relaxation_and_ground_state": ["r²SCAN+U single point, 5 runs (spin-polarised): from 5 s (10 atoms, 4×4×4 k-mesh, light settings) to 17 s (20 atoms, 32 k-points, light settings) on 4 vCPUs (Intel Xeon), summing to 55 s.", "r²SCAN+U relaxation, 3 runs (spin-polarised): from 8 s (10 atoms, 4×4×4 k-mesh, 5 steps) to 40 s (20 atoms, 36 k-points, 5 steps) on 4 vCPUs, summing to 57 s.", "r²SCAN+U relaxation (20 atoms, 150 k-points, spin-polarised, 2 steps): 8 s on 16 vCPUs (AMD EPYC).", "r²SCAN+U single point with band energies (20 atoms, 150 k-points, bands at 64 k-points, spin-polarised): 13 s on 16 vCPUs (AMD EPYC).", "r²SCAN+U single point with band energies, 2 runs (20 atoms, spin-polarised): 21 s (36 k-points, bands at 11 k-points) and 32 s (150 k-points, bands at 20 k-points) on 4 vCPUs.", "r²SCAN+U+SOC single point with band energies (20 atoms, 36 k-points, bands at 11 k-points): 7.7 min on 4 vCPUs (Intel Xeon 6975P-C).", "r²SCAN+U+SOC single point with band energies (20 atoms, 36 k-points, with a search for the band edges over many further k-points): 35 s on one H100 GPU.", "Together these used 47 vCPU-minutes and 35 s of an H100."]}}